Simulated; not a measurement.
{"formula": "KPb(CO3)2", "space_group": "C2/c", "property": "Bader charges", "method": {"name": "r²SCAN, with Bader's analysis of the density", "program": "our DFT code", "known_error": "In our tests on over 100 crystals, our DFT code's and VASP's mean charges of an element differed by 0.01 e in the median, and by about 0.3 e at most, in perchlorates, where our DFT code's match a calculation with all the electrons."}, "notes": ["Sites are numbered by element in the order of the structure's list, and are given only where an element's atoms differ by 0.05 e or more.", "A Bader charge is not an oxidation state: in a salt it's usually smaller, and in an alloy it also counts how the atoms share the space.", "Our own script averages the atoms' charges, and gives any maximum of the density on a bond between two like atoms of a non-metal or metalloid to those atoms.", "Electrons between the atoms, as in an electride, count as an atom's unless the density has a maximum there.", "The values leave out spin–orbit coupling."], "values": {"mean_charges_e": {"K": 0.89, "Pb": 1.76, "C": 2.36, "O": -1.23}, "charges_of_unlike_sites_e": {"O1": -1.29, "O2": -1.21, "O3": -1.19}, "mean_basin_volumes_Å3": {"K": 19.2, "Pb": 19.8, "C": 3.4, "O": 16.3}}, "structure": {"cell": {"a": 9.201, "b": 9.78, "c": 6.843, "beta": 111.04}, "sites": [["K", "4e", 0, 0.0965, 0.25], ["Pb", "4e", 0, 0.6452, 0.25], ["C", "8f", 0.2359, 0.3864, 0.2515], ["O", "8f", 0.1212, 0.323, 0.1233], ["O", "8f", 0.1265, 0.166, 0.667], ["O", "8f", 0.227, 0.4912, 0.8179]], "relaxed_in": "r²SCAN", "starting_structure": "a calculated one from the Alexandria database"}, "ground_state": {"method": "r²SCAN", "program": "our DFT code", "energy_above_hull_meV_per_atom": 48, "magnetic_order": "none"}, "run_times": {"this_property": ["Our DFT code, r²SCAN single point with Bader charges (20 atoms, 324 k-points): 27 s on 16 vCPUs (Intel Xeon)."]}}